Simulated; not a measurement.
{"formula": "Ti6Ni5Rh", "space_group": "C2/m", "property": "electric field gradients and quadrupole couplings", "method": {"name": "r²SCAN", "program": "our DFT code", "known_error": "In our tests on 74 crystals, none a known magnet or with a U, 83 quadrupole couplings lay typically 10% from the measured ones, but small ones can be far off, and in four salts with nearly degenerate d orbitals Fe's Mössbauer splittings were mostly 1.6 to 3 times too large."}, "notes": ["The gradients are for atoms at rest. Vzz is the tensor's principal value of largest size. A coupling is the size of eQVzz/h, for the isotope's tabulated quadrupole moment Q (Stone, IAEA, INDC(NDS)-0833, 2021). A site's number counts its element's sites in the structure's order.", "The gradients are those of the magnetic state, whose order, uneven filling of the orbitals or slight distortion can give a site a gradient or an asymmetry that the structure's symmetry forbids. Where it makes a site's atoms differ, the largest is given. An NQR line leaves out the hyperfine field of that order, which would split it."], "caution": "Some of these results are doubtful; see the notes after them.", "values": {"sites": {"Ti1": {"Vzz_1e21_V_per_m2": -1.53, "asymmetry": 0.36, "Vzz_axis": "at 61° to its shortest bond (to Ni)", "isotope": "49Ti", "quadrupole_coupling_size_MHz": 9.13, "highest_NQR_line_MHz": 1.93}, "Ti2": {"Vzz_1e21_V_per_m2": -0.72, "asymmetry": 0.86, "Vzz_axis": "at 70° to its shortest bond (to Ni)", "isotope": "49Ti", "quadrupole_coupling_size_MHz": 4.3, "highest_NQR_line_MHz": 0.848}, "Ni1": {"Vzz_1e21_V_per_m2": -1.51, "asymmetry": 0.43, "isotope": "61Ni", "quadrupole_coupling_size_MHz": 5.9, "highest_NQR_line_MHz": 3.04}, "Ni2": {"Vzz_1e21_V_per_m2": -1.92, "asymmetry": 0.52, "isotope": "61Ni", "quadrupole_coupling_size_MHz": 7.53, "highest_NQR_line_MHz": 3.94}, "Ni3": {"Vzz_1e21_V_per_m2": 1.28, "asymmetry": 0.8, "isotope": "61Ni", "quadrupole_coupling_size_MHz": 5.02, "highest_NQR_line_MHz": 2.77}, "Rh": {"Vzz_1e21_V_per_m2": 6.12, "asymmetry": 0.82}}}, "structure": {"cell": {"a": 13.391, "b": 5.649, "c": 4.518, "beta": 107.99}, "sites": [["Ti", "4g", 0, 0.2465, 0], ["Ti", "8j", 0.1729, 0.2486, 0.712], ["Ni", "2c", 0, 0, 0.5], ["Ni", "4i", 0.1608, 0, 0.2432], ["Ni", "4i", 0.3353, 0, 0.7585], ["Rh", "2d", 0, 0.5, 0.5]], "relaxed_in": "r²SCAN", "starting_structure": "a calculated one from the Alexandria database"}, "ground_state": {"method": "r²SCAN", "program": "our DFT code", "energy_above_hull_meV_per_atom": 46, "magnetic_order": "ferromagnetic", "kind_of_order_is_decided_in_this_method": false}, "notes_on_the_results": {"notes": ["The gradient at Ni1, Ni2 and Ni3 is less sure than the known error says. In our repeats of gradients over 0.3 × 10²¹ V/m² that passed our other checks, our DFT code's and VASP's sizes differed by over a quarter at 17 of 48 sites of Ni and 12 of 44 of Ir, against 4% of all others.", "At Ni1, Ni2, Ni3 and Rh, a coarser mesh of k-points may change the gradient by up to a quarter, or by 0.04 × 10²¹ V/m² where it is small.", "Where the asymmetry is near 1, Vzz's sign and axis say little.", "The remaining notes are on the crystal's structure and ground state.", "The magnetic order is undecided, since the lowest states are too close to rank with confidence. DFT often gives a metal weak moments that the real one lacks, so this one's may not be real."]}, "run_times": {"this_property": ["Our DFT code, r²SCAN single point with electric field gradients, 2 runs (12 atoms, spin-polarised): 1.7 min (576 k-points) and 2.6 min (1,125 k-points) on 16 vCPUs (AMD EPYC)."]}}